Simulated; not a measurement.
{"formula": "Rb2Bi(ClO4)5", "space_group": "P-1", "property": "Bader charges", "method": {"name": "r²SCAN, with Bader's analysis of the density", "program": "our DFT code", "known_error": "In our tests on over 100 crystals, our DFT code's and VASP's mean charges of an element differed by 0.01 e in the median, and by about 0.3 e at most, in perchlorates, where our DFT code's match a calculation with all the electrons."}, "notes": ["Sites are numbered by element in the order of the structure's list, and are given only where an element's atoms differ by 0.05 e or more.", "A Bader charge is not an oxidation state: in a salt it's usually smaller, and in an alloy it also counts how the atoms share the space.", "Our own script averages the atoms' charges, and gives any maximum of the density on a bond between two like atoms of a non-metal or metalloid to those atoms.", "The values leave out spin–orbit coupling.", "The remaining notes are on the crystal's structure and ground state.", "With spin–orbit coupling a gap in r²SCAN is usually too narrow, so it needn't be nearer the real one than the gap without."], "caution": "The crystal's structure or ground state is in some doubt; see the notes after the results.", "structure": {"cell": {"a": 8.044, "b": 10.397, "c": 11.652, "alpha": 94.92, "beta": 110.3, "gamma": 104.35}, "sites": [["Rb", "2i", 0.0674, 0.3861, 0.2912], ["Rb", "2i", 0.408, 0.0344, 0.2646], ["Bi", "2i", 0.244, 0.2808, 0.7812], ["Cl", "2i", 0.0502, 0.7067, 0.0834], ["Cl", "2i", 0.1304, 0.8015, 0.4545], ["Cl", "2i", 0.2079, 0.9668, 0.8701], ["Cl", "2i", 0.4058, 0.3043, 0.5649], ["Cl", "2i", 0.487, 0.3969, 0.1417], ["O", "2i", -0.0025, 0.1894, 0.8439], ["O", "2i", 0.0133, 0.1294, 0.5987], ["O", "2i", 0.0171, 0.9176, 0.7874], ["O", "2i", 0.0285, 0.2868, 0.0452], ["O", "2i", 0.0324, 0.4224, 0.8924], ["O", "2i", 0.0581, 0.6679, 0.3749], ["O", "2i", 0.152, 0.7914, 0.5801], ["O", "2i", 0.2297, 0.0179, 0.9934], ["O", "2i", 0.2476, 0.7424, 0.1294], ["O", "2i", 0.285, 0.3831, 0.5811], ["O", "2i", 0.3018, 0.877, 0.4496], ["O", "2i", 0.3036, 0.0825, 0.8204], ["O", "2i", 0.3029, 0.8678, 0.8665], ["O", "2i", 0.3118, 0.5605, 0.8185], ["O", "2i", 0.3246, 0.2237, 0.4422], ["O", "2i", 0.4059, 0.3186, 0.0153], ["O", "2i", 0.4142, 0.2138, 0.6577], ["O", "2i", 0.4129, 0.6096, 0.4102], ["O", "2i", 0.4307, 0.3157, 0.2224], ["O", "2i", 0.4279, 0.5183, 0.1433]], "relaxed_in": "r²SCAN", "starting_structure": "a calculated one from the Materials Project"}, "values": {"mean_charges_e": {"Rb": 0.94, "Bi": 2.19, "Cl": 3.31, "O": -1.03}, "charges_of_unlike_sites_e": {"Cl1": 3.31, "Cl2": 3.27, "Cl3": 3.32, "Cl4": 3.28, "Cl5": 3.34, "O1": -0.95, "O2": -0.94, "O3": -1.05, "O4": -1.07, "O5": -1.05, "O6": -1.03, "O7": -1.05, "O8": -1.06, "O9": -1.05, "O10": -1.02, "O11": -1.06, "O12": -0.95, "O13": -1.05, "O14": -1.04, "O15": -1.06, "O16": -1.07, "O17": -0.97, "O18": -1.06, "O19": -1.06, "O20": -1.02}, "mean_basin_volumes_Å3": {"Rb": 26.9, "Bi": 16.9, "Cl": 5.3, "O": 16.3}}, "ground_state": {"method": "r²SCAN", "program": "our DFT code", "energy_above_hull_meV_per_atom": 132, "magnetic_order": "none"}, "notes_on_the_results": {"notes": ["The basins leave out 2% of the cell, where the density is under 0.001 electrons per bohr³.", "The remaining notes are on the crystal's structure and ground state.", "The ground state's band edges weren't searched for again with spin–orbit coupling, so its gap with that may be too wide.", "Without spin–orbit coupling, a wide gap in r²SCAN of an oxide of Bi is typically within about 10% of the measured edge of absorption."]}, "run_times": {"this_property": ["Our DFT code, r²SCAN single point with Bader charges (56 atoms, 60 k-points): 60 s on 16 vCPUs (AMD EPYC)."]}}